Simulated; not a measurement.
{"material": "PbZrO₃/PbSnO₃ on PbSnO₃(001)", "family": "junctions of perovskite oxides", "design": {"substrate": "PbSnO3", "face": "001", "first": "PbZrO3", "second": "PbSnO3"}, "junction": "PbZrO₃/PbSnO₃ on PbSnO₃(001)", "structure": "perovskite", "substrate": "PbSnO₃", "face": "(001)", "method": {"program": "dft", "version": "0.2.0 for most permittivities and relaxations of superlattices", "settings": "PAW at 520 eV. Each layer is relaxed in r²SCAN as a strained bulk crystal. Its band edges are those of a dielectric-dependent hybrid, which is PBE0 with its share of exact exchange set once to the inverse of the layer's electronic permittivity in r²SCAN. r²SCAN adds the shifts from a finer k-mesh and from spin–orbit coupling. The potentials at the atoms of an r²SCAN superlattice line up the two layers, whose middles are held while the interfaces relax, and the barriers are the mean of its two interfaces'."}, "check_against_measurements": {"summary": "The barrier for holes was compared with five measured junctions (Schafranek et al., 2011; Treske et al., 2015; Baniecki et al., 2017; Kim et al., 2019; Hoffmann et al., 2026), which are too few for a verdict. Two of the five are photoemission values that their authors think 0.3 and 0.4 eV too small, and two more junctions were left out since laboratories disagree. Its mean error was 0.58 eV in a value, more than the measured values' mean size of 0.34 eV, and 0.43 eV in a change between two junctions, which beats predicting no change (0.73 eV) only through one of the five. Two barriers calculated as 1.1 eV were measured as 0.16 and 0.30 eV, and one calculated as −0.54 eV as 0.15 eV. HSE06, which hadn't been chosen beforehand, did better on the same five, with 0.37 eV in a value and 0.16 eV in a change. The barrier for electrons did worse than predicting no change, with a mean error of 1.2 eV on six junctions, whose values were derived from valence offsets and gaps, or from tunnelling fits that their authors call underestimates (Kim et al., 2017 and 2019; Cho et al., 2021). Alloys and the gaps are unchecked.", "properties": {"barrier for holes": {"bar": "missed, with too few cases, an error in a change of 0.43 eV, against a bar of 0.35 and 0.73 for predicting no change, and an error in a value of 0.58 eV, against a bar of 0.17", "least_change_taken_as_resolved": "0.75 eV"}}, "failed": {"barrier for electrons": "an error in a change of 0.83 eV, against a bar of 0.13 and 0.27 for predicting no change"}}, "warnings": "An alloy is one small ordered cell, the interfaces are undoped, and the atoms don't vibrate. Whether a layer could be grown, or would relax its strain, separate or take another structure, is untested. Each bulk layer keeps a centre of inversion, so a ferroelectric is calculated unpolarised. The superlattice's free planes can polarise. In five junctions with a titanate, barring their moves in the plane changed the r²SCAN line-up by up to 0.05 eV. Relaxed in the DFT code's r²SCAN, eleven alloys' lattice constants lay from 0.1% below to 0.8% above the interpolated ones, so an alloy's strains can be out by that much. Two B cations in equal amounts are in rock-salt order, whose gap may be far from a random alloy's. The layers share an AO plane at one interface and a BO₂ plane at the other, and the barriers are the mean of the two. Those planes leave no charge even where the cations' valences differ, so any electron gas is left out.", "definitions": "The barrier for electrons is the second layer's conduction edge less the first's, and that for holes is the first's valence edge less the second's. Of the four methods, the last is the result, and the only one that the check against measurements speaks of. The substrate only sets the lattice in the plane. Strain is positive under tension, against a lattice that in an alloy is interpolated linearly between calculated ones.", "barriers_from_the_first_layer_into_the_second_eV": {"r²SCAN": {"electrons": -1.12, "holes": 0.159}, "HSE06": {"electrons": -1.115, "holes": 0.272}, "dielectric-dependent hybrid": {"electrons": -1.106, "holes": 0.285}, "that hybrid with spin–orbit coupling": {"electrons": -0.764, "holes": 0.291}}, "calculated_alignment": "staggered (type II)", "layers": [{"material": "PbZrO₃", "is_an_ordered_model_of_an_alloy": false, "strains_along_the_cell_vectors_in_the_plane_percent": [-1.49, -1.49], "principal_strains_in_the_plane_percent": [-1.49, -1.49], "strain_along_the_growth_percent": 1.35, "mean_bonds_A": {"Zr–O": 2.099}, "mean_B_O_B_angles_degrees": {"in the plane": 155.2, "across the plane": 159.9}, "electronic_permittivity_r2scan": 5.94, "share_of_exact_exchange": 0.168, "orbitals_of_the_edges_r2scan": {"valence": {"O 2p": 0.758, "Pb 6s": 0.233}, "conduction": {"O 2s": 0.146, "O 2p": 0.091, "Zr 4s": 0.011, "Zr 5s": 0.012, "Zr 4d": 0.056, "Pb 6p": 0.683}}, "gap_eV": {"r²SCAN": 3.152, "HSE06": 3.721, "dielectric-dependent hybrid": 3.843, "that hybrid with spin–orbit coupling": 3.475}, "structure_before_relaxing_A": {"symbols": ["O", "O", "O", "O", "O", "O", "O", "O", "O", "O", "O", "O", "Zr", "Zr", "Zr", "Zr", "Pb", "Pb", "Pb", "Pb"], "cell": [[5.759, 0.0, 0.0], [0.0, 5.759, 0.0], [0.0, 0.0, 8.341708]], "positions": [[1.295775, 1.583725, -0.208555], [4.175275, 1.295775, 0.208555], [1.583725, 4.463225, -0.208555], [4.463225, 4.175275, 0.208555], [0.287933, 0.0, 2.085427], [2.591567, 2.8795, 2.085427], [1.295775, 1.583725, 4.379409], [4.175275, 1.295775, 3.962299], [1.583725, 4.463225, 4.379409], [4.463225, 4.175275, 3.962299], [-0.287933, 0.0, 6.256281], [3.167433, 2.8795, 6.256281], [0.0, 0.0, 0.0], [2.8795, 2.8795, 0.0], [0.0, 0.0, 4.170854], [2.8795, 2.8795, 4.170854], [2.8795, 0.0, 2.085427], [0.0, 2.8795, 2.085427], [2.8795, 0.0, 6.256281], [0.0, 2.8795, 6.256281]]}, "structure_after_relaxing_A": {"symbols": ["O", "O", "O", "O", "O", "O", "O", "O", "O", "O", "O", "O", "Zr", "Zr", "Zr", "Zr", "Pb", "Pb", "Pb", "Pb"], "cell": [[5.759, 0.0, 0.0], [0.0, 5.759, 0.0], [0.0, 0.0, 8.378764]], "positions": [[1.181313, 1.696315, 8.117181], [4.060813, 1.183185, 0.261583], [1.698187, 4.575815, 8.117181], [4.577687, 4.062685, 0.261583], [0.366795, 0.053518, 2.094691], [2.512705, 2.933018, 2.094691], [1.181313, 1.696315, 4.450965], [4.060813, 1.183185, 3.927799], [1.698187, 4.575815, 4.450965], [4.577687, 4.062685, 3.927799], [5.392205, -0.053518, 6.284073], [3.246295, 2.825982, 6.284073], [0.0, -0.0, -0.0], [2.8795, 2.8795, -0.0], [0.0, -0.0, 4.189382], [2.8795, 2.8795, 4.189382], [2.877151, -0.098414, 2.094691], [0.002349, 2.781086, 2.094691], [2.881849, 0.098414, 6.284073], [-0.002349, 2.977914, 6.284073]]}}, {"material": "PbSnO₃", "is_an_ordered_model_of_an_alloy": false, "strains_along_the_cell_vectors_in_the_plane_percent": [0.0, 0.0], "principal_strains_in_the_plane_percent": [0.0, 0.0], "strain_along_the_growth_percent": -0.24, "mean_bonds_A": {"Sn–O": 2.066}, "mean_B_O_B_angles_degrees": {"in the plane": 160.4, "across the plane": 159.3}, "electronic_permittivity_r2scan": 5.58, "share_of_exact_exchange": 0.179, "orbitals_of_the_edges_r2scan": {"valence": {"O 2p": 0.794, "Pb 6s": 0.194, "Pb 6p": 0.005}, "conduction": {"O 2s": 0.125, "O 2p": 0.263, "Sn 5s": 0.56, "Pb 6s": 0.045, "Pb 6p": 0.006}}, "gap_eV": {"r²SCAN": 2.191, "HSE06": 2.878, "dielectric-dependent hybrid": 3.022, "that hybrid with spin–orbit coupling": 3.003}, "structure_before_relaxing_A": {"symbols": ["O", "O", "O", "O", "O", "O", "O", "O", "O", "O", "O", "O", "Sn", "Sn", "Sn", "Sn", "Pb", "Pb", "Pb", "Pb"], "cell": [[5.759, 0.0, 0.0], [0.0, 5.759, 0.0], [0.0, 0.0, 8.144]], "positions": [[1.295775, 1.583725, -0.203611], [4.175275, 1.295775, 0.203611], [1.583725, 4.463225, -0.203611], [4.463225, 4.175275, 0.203611], [0.287934, 0.0, 2.036], [2.591566, 2.8795, 2.036], [1.295775, 1.583725, 4.275611], [4.175275, 1.295775, 3.868389], [1.583725, 4.463225, 4.275611], [4.463225, 4.175275, 3.868389], [-0.287934, 0.0, 6.108], [3.167434, 2.8795, 6.108], [0.0, 0.0, 0.0], [2.8795, 2.8795, 0.0], [0.0, 0.0, 4.072], [2.8795, 2.8795, 4.072], [2.8795, 0.0, 2.036], [0.0, 2.8795, 2.036], [2.8795, 0.0, 6.108], [0.0, 2.8795, 6.108]]}, "structure_after_relaxing_A": {"symbols": ["O", "O", "O", "O", "O", "O", "O", "O", "O", "O", "O", "O", "Sn", "Sn", "Sn", "Sn", "Pb", "Pb", "Pb", "Pb"], "cell": [[5.759, 0.0, 0.0], [0.0, 5.759, 0.0], [0.0, 0.0, 8.124748]], "positions": [[1.300225, 1.57681, 7.831419], [4.179725, 1.30269, 0.293329], [1.579275, 4.45631, 7.831419], [4.458775, 4.18219, 0.293329], [0.369822, 0.029134, 2.031187], [2.509678, 2.908634, 2.031187], [1.300225, 1.57681, 4.355703], [4.179725, 1.30269, 3.769045], [1.579275, 4.45631, 4.355703], [4.458775, 4.18219, 3.769045], [5.389178, -0.029134, 6.093561], [3.249322, 2.850366, 6.093561], [0.0, -0.0, 0.0], [2.8795, 2.8795, 0.0], [0.0, -0.0, 4.062374], [2.8795, 2.8795, 4.062374], [2.92934, -0.06949, 2.031187], [-0.04984, 2.81001, 2.031187], [2.82966, 0.06949, 6.093561], [0.04984, 2.94899, 6.093561]]}}], "superlattice": {"thicknesses_A": {"PbSnO₃": 22.3, "PbZrO₃": 27.2}, "atoms_held": [1, 3, 6, 8, 11, 14, 17, 20, 23, 26, 29, 31, 34, 36, 39, 42, 45, 48, 51, 53, 56, 59, 63, 66, 70, 73, 76, 79, 82, 85, 89, 92, 95, 98, 102, 105, 108, 111, 115, 118], "structure_before_relaxing_A": {"symbols": ["O", "O", "O", "O", "O", "O", "O", "O", "O", "O", "O", "O", "O", "O", "O", "O", "O", "O", "O", "O", "O", "O", "O", "O", "O", "O", "O", "O", "O", "O", "O", "O", "O", "Sn", "Sn", "Sn", "Sn", "Sn", "Sn", "Sn", "Sn", "Sn", "Sn", "Sn", "Pb", "Pb", "Pb", "Pb", "Pb", "Pb", "Pb", "Pb", "Pb", "Pb", "Pb", "O", "O", "O", "O", "O", "O", "O", "O", "O", "O", "O", "O", "O", "O", "O", "O", "O", "O", "O", "O", "O", "O", "O", "O", "O", "O", "O", "O", "O", "O", "O", "O", "O", "O", "O", "O", "O", "O", "O", "Zr", "Zr", "Zr", "Zr", "Zr", "Zr", "Zr", "Zr", "Zr", "Zr", "Zr", "Zr", "Zr", "Pb", "Pb", "Pb", "Pb", "Pb", "Pb", "Pb", "Pb", "Pb", "Pb", "Pb", "Pb", "Pb"], "cell": [[5.759, 0.0, 0.0], [0.0, 5.759, 0.0], [0.0, 0.0, 49.57404]], "positions": [[1.300225, 1.57681, 49.280711], [1.300225, 1.57681, 7.831419], [1.300225, 1.57681, 15.956167], [4.179725, 1.30269, 8.418077], [4.179725, 1.30269, 16.542825], [1.579275, 4.45631, 49.280711], [1.579275, 4.45631, 7.831419], [1.579275, 4.45631, 15.956167], [4.458775, 4.18219, 8.418077], [4.458775, 4.18219, 16.542825], [0.369822, 0.029134, 2.031187], [0.369822, 0.029134, 10.155935], [0.369822, 0.029134, 18.280683], [2.509678, 2.908634, 2.031187], [2.509678, 2.908634, 10.155935], [2.509678, 2.908634, 18.280683], [1.300225, 1.57681, 4.355703], [1.300225, 1.57681, 12.480451], [1.300225, 1.57681, 20.605199], [4.179725, 1.30269, 3.769045], [4.179725, 1.30269, 11.893793], [4.179725, 1.30269, 20.018541], [1.579275, 4.45631, 4.355703], [1.579275, 4.45631, 12.480451], [1.579275, 4.45631, 20.605199], [4.458775, 4.18219, 3.769045], [4.458775, 4.18219, 11.893793], [4.458775, 4.18219, 20.018541], [5.389178, 5.729866, 6.093561], [5.389178, 5.729866, 14.218309], [3.249322, 2.850366, 6.093561], [3.249322, 2.850366, 14.218309], [3.249322, 2.850366, 22.343057], [0.0, 0.0, 0.0], [0.0, 0.0, 8.124748], [0.0, 0.0, 16.249496], [2.8795, 2.8795, 8.124748], [2.8795, 2.8795, 16.249496], [0.0, 0.0, 4.062374], [0.0, 0.0, 12.187122], [0.0, 0.0, 20.31187], [2.8795, 2.8795, 4.062374], [2.8795, 2.8795, 12.187122], [2.8795, 2.8795, 20.31187], [2.92934, 5.68951, 2.031187], [2.92934, 5.68951, 10.155935], [2.92934, 5.68951, 18.280683], [5.70916, 2.81001, 2.031187], [5.70916, 2.81001, 10.155935], [5.70916, 2.81001, 18.280683], [2.82966, 0.06949, 6.093561], [2.82966, 0.06949, 14.218309], [0.04984, 2.94899, 6.093561], [0.04984, 2.94899, 14.218309], [0.04984, 2.94899, 22.343057], [1.181313, 1.696315, 24.176165], [1.181313, 1.696315, 32.554929], [1.181313, 1.696315, 40.933693], [4.060813, 1.183185, 24.699331], [4.060813, 1.183185, 33.078095], [4.060813, 1.183185, 41.456859], [4.060813, 1.183185, 0.261583], [1.698187, 4.575815, 24.176165], [1.698187, 4.575815, 32.554929], [1.698187, 4.575815, 40.933693], [4.577687, 4.062685, 24.699331], [4.577687, 4.062685, 33.078095], [4.577687, 4.062685, 41.456859], [4.577687, 4.062685, 0.261583], [0.366795, 0.053518, 26.532439], [0.366795, 0.053518, 34.911203], [0.366795, 0.053518, 43.289967], [2.512705, 2.933018, 26.532439], [2.512705, 2.933018, 34.911203], [2.512705, 2.933018, 43.289967], [1.181313, 1.696315, 28.888713], [1.181313, 1.696315, 37.267477], [1.181313, 1.696315, 45.646241], [4.060813, 1.183185, 28.365547], [4.060813, 1.183185, 36.744311], [4.060813, 1.183185, 45.123075], [1.698187, 4.575815, 28.888713], [1.698187, 4.575815, 37.267477], [1.698187, 4.575815, 45.646241], [4.577687, 4.062685, 28.365547], [4.577687, 4.062685, 36.744311], [4.577687, 4.062685, 45.123075], [5.392205, 5.705482, 22.343057], [5.392205, 5.705482, 30.721821], [5.392205, 5.705482, 39.100585], [5.392205, 5.705482, 47.479349], [3.246295, 2.825982, 30.721821], [3.246295, 2.825982, 39.100585], [3.246295, 2.825982, 47.479349], [0.0, 0.0, 24.437748], [0.0, 0.0, 32.816512], [0.0, 0.0, 41.195276], [2.8795, 2.8795, 24.437748], [2.8795, 2.8795, 32.816512], [2.8795, 2.8795, 41.195276], [2.8795, 2.8795, 0.0], [0.0, 0.0, 28.62713], [0.0, 0.0, 37.005894], [0.0, 0.0, 45.384658], [2.8795, 2.8795, 28.62713], [2.8795, 2.8795, 37.005894], [2.8795, 2.8795, 45.384658], [2.877151, 5.660586, 26.532439], [2.877151, 5.660586, 34.911203], [2.877151, 5.660586, 43.289967], [0.002349, 2.781086, 26.532439], [0.002349, 2.781086, 34.911203], [0.002349, 2.781086, 43.289967], [2.881849, 0.098414, 22.343057], [2.881849, 0.098414, 30.721821], [2.881849, 0.098414, 39.100585], [2.881849, 0.098414, 47.479349], [5.756651, 2.977914, 30.721821], [5.756651, 2.977914, 39.100585], [5.756651, 2.977914, 47.479349]]}, "structure_after_relaxing_A": {"symbols": ["O", "O", "O", "O", "O", "O", "O", "O", "O", "O", "O", "O", "O", "O", "O", "O", "O", "O", "O", "O", "O", "O", "O", "O", "O", "O", "O", "O", "O", "O", "O", "O", "O", "Sn", "Sn", "Sn", "Sn", "Sn", "Sn", "Sn", "Sn", "Sn", "Sn", "Sn", "Pb", "Pb", "Pb", "Pb", "Pb", "Pb", "Pb", "Pb", "Pb", "Pb", "Pb", "O", "O", "O", "O", "O", "O", "O", "O", "O", "O", "O", "O", "O", "O", "O", "O", "O", "O", "O", "O", "O", "O", "O", "O", "O", "O", "O", "O", "O", "O", "O", "O", "O", "O", "O", "O", "O", "O", "O", "Zr", "Zr", "Zr", "Zr", "Zr", "Zr", "Zr", "Zr", "Zr", "Zr", "Zr", "Zr", "Zr", "Pb", "Pb", "Pb", "Pb", "Pb", "Pb", "Pb", "Pb", "Pb", "Pb", "Pb", "Pb", "Pb"], "cell": [[5.759, 0.0, 0.0], [0.0, 5.759, 0.0], [0.0, 0.0, 49.57404]], "positions": [[1.260974, 1.589396, 49.278895], [1.300225, 1.57681, 7.831419], [1.297114, 1.578452, 15.959722], [4.179725, 1.30269, 8.418077], [4.174672, 1.296619, 16.541204], [1.594705, 4.492056, 49.274758], [1.579275, 4.45631, 7.831419], [1.582182, 4.457791, 15.959308], [4.458775, 4.18219, 8.418077], [4.463563, 4.176381, 16.541031], [0.37043, 0.005941, 2.025479], [0.369822, 0.029134, 10.155935], [0.368324, 0.029861, 18.282754], [2.558644, 2.887009, 2.045337], [2.509678, 2.908634, 10.155935], [2.510138, 2.906286, 18.282426], [1.28213, 1.595946, 4.344395], [1.300225, 1.57681, 12.480451], [1.276686, 1.598962, 20.607142], [4.159191, 1.278069, 3.775818], [4.179725, 1.30269, 11.893793], [4.158875, 1.282886, 20.030192], [1.603852, 4.480884, 4.344599], [1.579275, 4.45631, 12.480451], [1.598562, 4.475646, 20.608738], [4.492652, 4.153601, 3.776681], [4.458775, 4.18219, 11.893793], [4.475429, 4.165109, 20.028541], [5.392185, 5.723715, 6.092144], [5.389178, 5.729866, 14.218309], [3.24895, 2.850308, 6.095046], [3.249322, 2.850366, 14.218309], [3.211342, 2.848723, 22.346363], [0.002375, 0.001073, -0.036926], [0.0, 0.0, 8.124748], [-0.001069, -0.001257, 16.250095], [2.8795, 2.8795, 8.124748], [2.880707, 2.878554, 16.25008], [0.003682, 0.003266, 4.057568], [0.0, 0.0, 12.187122], [-0.000631, -0.000323, 20.314699], [2.881288, 2.882881, 4.068913], [2.8795, 2.8795, 12.187122], [2.880827, 2.880382, 20.314097], [2.913435, 5.727464, 2.031306], [2.92934, 5.68951, 10.155935], [2.925964, 5.687777, 18.280985], [5.716375, 2.844067, 2.027258], [5.70916, 2.81001, 10.155935], [5.714362, 2.804926, 18.281807], [2.835339, 0.071409, 6.095872], [2.82966, 0.06949, 14.218309], [0.047438, 2.95499, 6.093311], [0.04984, 2.94899, 14.218309], [0.041799, 2.953943, 22.341657], [1.17698, 1.705683, 24.197619], [1.181313, 1.696315, 32.554929], [1.181402, 1.695232, 40.937279], [4.054352, 1.182058, 24.691136], [4.060813, 1.183185, 33.078095], [4.058385, 1.178723, 41.451631], [4.164391, 1.254187, 0.22516], [1.698329, 4.582942, 24.192436], [1.698187, 4.575815, 32.554929], [1.698822, 4.575318, 40.938115], [4.579185, 4.064638, 24.695063], [4.577687, 4.062685, 33.078095], [4.582108, 4.057993, 41.451513], [4.51325, 4.149751, 0.212957], [0.35812, 0.049282, 26.529345], [0.366795, 0.053518, 34.911203], [0.357233, 0.05401, 43.294412], [2.519935, 2.939133, 26.529699], [2.512705, 2.933018, 34.911203], [2.522529, 2.926099, 43.286864], [1.180317, 1.69942, 28.880425], [1.181313, 1.696315, 37.267477], [1.17434, 1.705192, 45.633318], [4.057793, 1.182755, 28.3703], [4.060813, 1.183185, 36.744311], [4.045807, 1.162799, 45.139472], [1.698826, 4.57909, 28.883858], [1.698187, 4.575815, 37.267477], [1.711768, 4.585311, 45.630574], [4.580076, 4.062453, 28.368874], [4.577687, 4.062685, 36.744311], [4.59803, 4.044841, 45.139555], [5.420395, 5.73289, 22.345966], [5.394988, 5.705466, 30.721173], [5.392205, 5.705482, 39.100585], [5.402947, 5.70562, 47.479805], [3.24296, 2.833554, 30.721276], [3.246295, 2.825982, 39.100585], [3.235588, 2.816687, 47.46289], [-0.003905, 0.003486, 24.438115], [0.0, 0.0, 32.816512], [-0.001675, -0.001009, 41.195777], [2.88651, 2.882675, 24.437048], [2.8795, 2.8795, 32.816512], [2.882307, 2.879348, 41.193287], [2.870905, 2.885654, -0.029688], [-0.001798, 0.00345, 28.625896], [0.0, 0.0, 37.005894], [0.001284, -0.001723, 45.391293], [2.8823, 2.881596, 28.626687], [2.8795, 2.8795, 37.005894], [2.883003, 2.879542, 45.380022], [2.870544, 5.662639, 26.529867], [2.877151, 5.660586, 34.911203], [2.870642, 5.665029, 43.291372], [0.010585, 2.789825, 26.529483], [0.002349, 2.781086, 34.911203], [0.012017, 2.779031, 43.289874], [2.851595, 0.078701, 22.341892], [2.880877, 0.095692, 30.720435], [2.881849, 0.098414, 39.100585], [2.876506, 0.108366, 47.477201], [5.756679, 2.980001, 30.720047], [5.756651, 2.977914, 39.100585], [5.757584, 2.977213, 47.483669]]}}, "run_times": ["r²SCAN relaxation of a strained layer in the DFT code, 4 runs (20 atoms): 31 to 63 s each on 16 vCPUs (AMD EPYC).", "r²SCAN bands and permittivity of a strained layer in the DFT code, 2 runs (20 atoms): 62 to 135 s each on 16 vCPUs (AMD EPYC).", "r²SCAN, HSE06, dielectric-dependent hybrid and spin–orbit levels of a strained layer in the DFT code, 2 runs (20 atoms): 162 to 194 s each on 16 vCPUs (AMD EPYC).", "r²SCAN relaxation of the superlattice (120 atoms): 240 s on 16 vCPUs (AMD EPYC)."]}